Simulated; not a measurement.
{"formula": "FeON", "space_group": "I4/mmm", "property": "electric field gradients and quadrupole couplings", "method": {"name": "r²SCAN", "program": "dft", "known_error": "In our tests on 74 crystals, none a known magnet or with a U, 83 quadrupole couplings lay typically 10% from the measured ones, but small ones can be far off, and in four salts with nearly degenerate d orbitals Fe's Mössbauer splittings were mostly 1.6 to 3 times too large."}, "notes": ["The gradients are for atoms at rest. Vzz is the tensor's principal value of largest size. A coupling is the size of eQVzz/h, for the isotope's tabulated quadrupole moment Q (Stone, IAEA, INDC(NDS)-0833, 2021).", "The gradients are those of the magnetic state, whose order, uneven filling of the orbitals or slight distortion can give a site a gradient or an asymmetry that the structure's symmetry forbids. Where it makes a site's atoms differ, the largest is given. An NQR line leaves out the hyperfine field of that order, which would split it.", "The remaining notes are on the crystal's structure and ground state.", "r²SCAN can choose the wrong magnetic order, or give one to a crystal that really has none."], "caution": "The crystal's structure or ground state is in some doubt; see the notes after the results.", "structure": {"cell": {"a": 2.929, "c": 14.755}, "sites": [["Fe", "4e", 0, 0, 0.1663], ["O", "4e", 0, 0, 0.3119], ["N", "4e", 0, 0, 0.0387]], "relaxed_in": "r²SCAN", "starting_structure": "a calculated one from the Alexandria database"}, "values": {"sites": {"Fe": {"Vzz_1e21_V_per_m2": -8.45, "asymmetry": 0.07}, "O": {"Vzz_1e21_V_per_m2": -4.56, "asymmetry": 0.06, "isotope": "17O", "quadrupole_coupling_size_MHz": 2.83, "highest_NQR_line_MHz": 0.847}, "N": {"Vzz_1e21_V_per_m2": -4.04, "asymmetry": 0.17, "Vzz_axis": "along c (towards a neighbouring N)", "isotope": "14N", "quadrupole_coupling_size_MHz": 2.0, "highest_NQR_line_MHz": 1.58}}}, "ground_state": {"method": "r²SCAN", "program": "dft", "energy_above_hull_meV_per_atom": 151, "magnetic_order": "antiferromagnetic"}, "notes_on_the_results": {"notes": ["By Löwdin's projections, N's p orbital along the axis of Vzz holds 1.31 electrons, and the two across it 1.19 each on average. These counts move charge from anions to cations, so they compare only between sites with like neighbours, and to about 0.03 electron. In our tests an imbalance of under 0.2 electron followed the gradient poorly.", "The remaining notes are on the crystal's structure and ground state.", "The crystal's relaxation began in space group Fmmm with 6 atoms in the primitive cell, and ended within 0.03 Å of the higher symmetry of space group I4/mmm.", "In its magnetic order, a distortion strains the crystal by up to 0.5% and shifts atoms by up to 0.01 Å, which is averaged out in the structure that is given.", "Without a U, the gap in r²SCAN of a compound with moments on an open d shell can be several times too narrow."]}, "run_times": {"this_property": ["r²SCAN single point with electric field gradients (12 atoms, 336 k-points, spin-polarised): 35 s on 16 vCPUs (AMD EPYC).", "r²SCAN single point (12 atoms, 336 k-points, spin-polarised): 46 s on 16 vCPUs (AMD EPYC).", "Together these used 22 vCPU-minutes."]}}